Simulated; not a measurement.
{"material": "amorphous Ga₀.₉Zr₀.₁O₁.₅₅ on 4H-SiC", "family": "amorphous insulators on GaN and silicon carbide", "design": {"channel": "4H-SiC", "host": "Ga", "guest": "Zr", "share": 0.1, "nitrogen": 0}, "what": "one periodic stack of amorphous Ga₀.₉Zr₀.₁O₁.₅₅ and 4H-SiC(0001), with two interfaces", "formula": "Ga40Zr4C120H24O80Si120", "method": "Quenched from the melt with the learned potential PET-MAD, and partly relaxed in r²SCAN with the channel's inner planes held. The barriers use this stack's line-up, HSE06 edges for the channel, and dielectric-dependent PBE0 edges for the vibrating glass. The channel is two mirrored halves, whose backs are capped with hydrogen and face each other across a gap.", "check_against_measurements": {"summary": "Barriers for holes were compared with 18 photoemission values from three groups, mostly of simple oxides on GaN. A change of insulator within one group's values was 0.63 eV off, against 1.03 eV for predicting no change, but among the metal oxides alone it was hardly better than predicting no change. Barriers for electrons failed the same check (1.6 eV off, no better than no change), and oxynitrides, the interface's own dipole and the other properties are unchecked.", "properties": {"barrier for holes": {"bar": "missed, with an error in a change of 0.63 eV, where 0.5 was allowed and predicting no change gives 1.03", "least_change_taken_as_resolved": "0.65 eV"}}, "failed": {"barrier for electrons": "an error in a change of 1.63 eV, against a bar of 0.50 and 1.60 for predicting no change"}}, "known_limit": "Against 12 measured cases on GaN and SiC, ten of this method's conduction edges were within about 0.8 eV, as often high as low. MgO's was about 3 eV too low, and that of an oxide of Al and Ti 1.5 eV too high. So a change in the barrier for electrons between insulators was no better than predicting none.", "caveats": ["By our own rule, a cell is partly crystallised if its cations' strongest Bragg peak is over half a perfect crystal's. Glassy ones have 0.15 to 0.4 of it, and some lie between.", "The hybrid's gaps of these glasses can miss those of real films by about 2 eV either way. Silica's is 9.9 eV against a measured 8.9 (Afanas'ev and Stesmans, 2000), and MgO's barriers on GaN are 2.3 eV for holes and 0.1 for electrons, against a measured 1.2 and 2.8 (Supardan and colleagues, 2019)."], "quench_ps": 13.8, "partly_crystallised": false, "strongest_bragg_peak_of_the_cations": 0.346, "barriers_ev": {"electrons": -0.737, "holes": 2.526}, "r2scan_gap_at_one_k_point_ev": 1.805, "largest_force_left_ev_angstrom": 0.064, "structure_from_learned_potential": {"lattice_angstrom": [[9.228, 5.328, 0.0], [-9.228, 5.328, 0.0], [0.0, 0.0, 44.872]], "sites_fractional": [["Si", 0.9984, 0.5039, 0.6114], ["Si", 0.1659, 0.836, 0.6112], ["Si", 0.9995, 0.0034, 0.6102], ["Si", 0.1669, 0.337, 0.6113], ["Si", 0.3357, 0.6685, 0.6118], ["Si", 0.3327, 0.1677, 0.6107], ["Si", 0.4992, 0.5041, 0.6108], ["Si", 0.6677, 0.8394, 0.61], ["Si", 0.5012, 0.005, 0.6107], ["Si", 0.6655, 0.3379, 0.6097], ["Si", 0.8316, 0.6693, 0.61], ["Si", 0.8341, 0.1728, 0.6108], ["C", 0.1672, 0.669, 0.598], ["C", 0.3329, 0.0012, 0.5968], ["C", 0.167, 0.169, 0.597], ["C", 0.3337, 0.5023, 0.5967], ["C", 0.5003, 0.8375, 0.5969], ["C", 0.4981, 0.3361, 0.5968], ["C", 0.6663, 0.6706, 0.5966], ["C", 0.8344, 0.0056, 0.5966], ["C", 0.667, 0.1711, 0.5964], ["C", 0.8328, 0.5035, 0.5964], ["C", 0.9991, 0.8353, 0.5966], ["C", 0.0001, 0.338, 0.5972], ["Si", 0.1668, 0.6669, 0.5553], ["Si", 0.3331, 0.9998, 0.5548], ["Si", 0.1668, 0.1671, 0.5548], ["Si", 0.3334, 0.5003, 0.5548], ["Si", 0.4998, 0.834, 0.5548], ["Si", 0.4992, 0.3337, 0.5547], ["Si", 0.6665, 0.6673, 0.5546], ["Si", 0.8335, 0.0011, 0.5546], ["Si", 0.6667, 0.1673, 0.5546], ["Si", 0.8334, 0.5005, 0.5545], ["Si", 0.9998, 0.8335, 0.5546], ["Si", 1.0, 0.3343, 0.555], ["C", 0.1667, 0.5, 0.5407], ["C", 0.3333, 0.8333, 0.5407], ["C", 0.1667, 1.0, 0.5407], ["C", 0.3333, 0.3333, 0.5407], ["C", 0.5, 0.6667, 0.5407], ["C", 0.5, 0.1667, 0.5407], ["C", 0.6667, 0.5, 0.5407], ["C", 0.8333, 0.8333, 0.5407], ["C", 0.6667, 1.0, 0.5407], ["C", 0.8333, 0.3333, 0.5407], ["C", 0.0, 0.6667, 0.5407], ["C", 0.0, 0.1667, 0.5407], ["Si", 0.1667, 0.5, 0.4985], ["Si", 0.3333, 0.8333, 0.4985], ["Si", 0.1667, 1.0, 0.4985], ["Si", 0.3333, 0.3333, 0.4985], ["Si", 0.5, 0.6667, 0.4985], ["Si", 0.5, 0.1667, 0.4985], ["Si", 0.6667, 0.5, 0.4985], ["Si", 0.8333, 0.8333, 0.4985], ["Si", 0.6667, 1.0, 0.4985], ["Si", 0.8333, 0.3333, 0.4985], ["Si", 0.0, 0.6667, 0.4985], ["Si", 0.0, 0.1667, 0.4985], ["C", 0.1667, 0.6667, 0.4844], ["C", 0.3333, 0.0, 0.4844], ["C", 0.1667, 0.1667, 0.4844], ["C", 0.3333, 0.5, 0.4844], ["C", 0.5, 0.8333, 0.4844], ["C", 0.5, 0.3333, 0.4844], ["C", 0.6667, 0.6667, 0.4844], ["C", 0.8333, 0.0, 0.4844], ["C", 0.6667, 0.1667, 0.4844], ["C", 0.8333, 0.5, 0.4844], ["C", 0.0, 0.8333, 0.4844], ["C", 0.0, 0.3333, 0.4844], ["Si", 0.1667, 0.6667, 0.4424], ["Si", 0.3333, 0.0, 0.4424], ["Si", 0.1667, 0.1667, 0.4424], ["Si", 0.3333, 0.5, 0.4424], ["Si", 0.5, 0.8333, 0.4424], ["Si", 0.5, 0.3333, 0.4424], ["Si", 0.6667, 0.6667, 0.4424], ["Si", 0.8333, 0.0, 0.4424], ["Si", 0.6667, 0.1667, 0.4424], ["Si", 0.8333, 0.5, 0.4424], ["Si", 0.0, 0.8333, 0.4424], ["Si", 0.0, 0.3333, 0.4424], ["C", 1.0, 0.5, 0.4285], ["C", 0.1667, 0.8333, 0.4285], ["C", 0.0, 0.0, 0.4285], ["C", 0.1667, 0.3333, 0.4285], ["C", 0.3333, 0.6667, 0.4285], ["C", 0.3333, 0.1667, 0.4285], ["C", 0.5, 0.5, 0.4285], ["C", 0.6667, 0.8333, 0.4285], ["C", 0.5, 1.0, 0.4285], ["C", 0.6667, 0.3333, 0.4285], ["C", 0.8333, 0.6667, 0.4285], ["C", 0.8333, 0.1667, 0.4285], ["Si", 1.0, 0.5, 0.3863], ["Si", 0.1667, 0.8333, 0.3863], ["Si", 0.0, 0.0, 0.3863], ["Si", 0.1667, 0.3333, 0.3863], ["Si", 0.3333, 0.6667, 0.3863], ["Si", 0.3333, 0.1667, 0.3863], ["Si", 0.5, 0.5, 0.3863], ["Si", 0.6667, 0.8333, 0.3863], ["Si", 0.5, 1.0, 0.3863], ["Si", 0.6667, 0.3333, 0.3863], ["Si", 0.8333, 0.6667, 0.3863], ["Si", 0.8333, 0.1667, 0.3863], ["C", 0.1667, 0.6667, 0.3722], ["C", 0.3333, 0.0, 0.3722], ["C", 0.1667, 0.1667, 0.3722], ["C", 0.3333, 0.5, 0.3722], ["C", 0.5, 0.8333, 0.3722], ["C", 0.5, 0.3333, 0.3722], ["C", 0.6667, 0.6667, 0.3722], ["C", 0.8333, 0.0, 0.3722], ["C", 0.6667, 0.1667, 0.3722], ["C", 0.8333, 0.5, 0.3722], ["C", 0.0, 0.8333, 0.3722], ["C", 0.0, 0.3333, 0.3722], ["H", 0.1667, 0.6667, 0.3484], ["H", 0.3333, 0.0, 0.3484], ["H", 0.1667, 0.1667, 0.3484], ["H", 0.3333, 0.5, 0.3484], ["H", 0.5, 0.8333, 0.3484], ["H", 0.5, 0.3333, 0.3484], ["H", 0.6667, 0.6667, 0.3484], ["H", 0.8333, 0.0, 0.3484], ["H", 0.6667, 0.1667, 0.3484], ["H", 0.8333, 0.5, 0.3484], ["H", 0.0, 0.8333, 0.3484], ["H", 0.0, 0.3333, 0.3484], ["Si", 0.0009, 0.4981, 0.9991], ["Si", 0.1704, 0.8322, 0.9984], ["Si", 0.0016, 0.0003, 0.999], ["Si", 0.165, 0.3319, 0.9991], ["Si", 0.3324, 0.6663, 0.9994], ["Si", 0.337, 0.1674, 0.0003], ["Si", 0.4976, 0.5018, 0.0014], ["Si", 0.667, 0.8352, 0.9995], ["Si", 0.5041, 0.0037, 0.9986], ["Si", 0.6672, 0.3333, 0.0002], ["Si", 0.8334, 0.6674, 0.9977], ["Si", 0.8337, 0.1667, 0.0017], ["C", 0.1671, 0.6655, 0.0137], ["C", 0.3364, 0.0007, 0.0134], ["C", 0.1687, 0.1673, 0.0135], ["C", 0.3304, 0.4995, 0.0138], ["C", 0.5001, 0.8346, 0.0132], ["C", 0.5011, 0.3354, 0.0143], ["C", 0.6676, 0.6687, 0.0136], ["C", 0.834, 0.9985, 0.014], ["C", 0.6669, 0.1679, 0.0145], ["C", 0.8342, 0.5014, 0.0129], ["C", 0.0011, 0.8324, 0.0122], ["C", 0.0012, 0.3327, 0.0143], ["Si", 0.1668, 0.6665, 0.0557], ["Si", 0.3339, 0.9999, 0.0556], ["Si", 0.1669, 0.1668, 0.0558], ["Si", 0.3323, 0.4998, 0.056], ["Si", 0.4998, 0.8337, 0.0556], ["Si", 0.5001, 0.3336, 0.0562], ["Si", 0.6674, 0.6675, 0.0558], ["Si", 0.8334, 0.9992, 0.056], ["Si", 0.6663, 0.1668, 0.0562], ["Si", 0.8337, 0.5006, 0.0554], ["Si", 0.0, 0.8328, 0.0551], ["Si", 0.0006, 0.3335, 0.0561], ["C", 0.1667, 0.5, 0.07], ["C", 0.3333, 0.8333, 0.07], ["C", 0.1667, 1.0, 0.07], ["C", 0.3333, 0.3333, 0.07], ["C", 0.5, 0.6667, 0.07], ["C", 0.5, 0.1667, 0.07], ["C", 0.6667, 0.5, 0.07], ["C", 0.8333, 0.8333, 0.07], ["C", 0.6667, 1.0, 0.07], ["C", 0.8333, 0.3333, 0.07], ["C", 0.0, 0.6667, 0.07], ["C", 0.0, 0.1667, 0.07], ["Si", 0.1667, 0.5, 0.1122], ["Si", 0.3333, 0.8333, 0.1122], ["Si", 0.1667, 1.0, 0.1122], ["Si", 0.3333, 0.3333, 0.1122], ["Si", 0.5, 0.6667, 0.1122], ["Si", 0.5, 0.1667, 0.1122], ["Si", 0.6667, 0.5, 0.1122], ["Si", 0.8333, 0.8333, 0.1122], ["Si", 0.6667, 1.0, 0.1122], ["Si", 0.8333, 0.3333, 0.1122], ["Si", 0.0, 0.6667, 0.1122], ["Si", 0.0, 0.1667, 0.1122], ["C", 0.1667, 0.6667, 0.1263], ["C", 0.3333, 0.0, 0.1263], ["C", 0.1667, 0.1667, 0.1263], ["C", 0.3333, 0.5, 0.1263], ["C", 0.5, 0.8333, 0.1263], ["C", 0.5, 0.3333, 0.1263], ["C", 0.6667, 0.6667, 0.1263], ["C", 0.8333, 0.0, 0.1263], ["C", 0.6667, 0.1667, 0.1263], ["C", 0.8333, 0.5, 0.1263], ["C", 0.0, 0.8333, 0.1263], ["C", 0.0, 0.3333, 0.1263], ["Si", 0.1667, 0.6667, 0.1683], ["Si", 0.3333, 0.0, 0.1683], ["Si", 0.1667, 0.1667, 0.1683], ["Si", 0.3333, 0.5, 0.1683], ["Si", 0.5, 0.8333, 0.1683], ["Si", 0.5, 0.3333, 0.1683], ["Si", 0.6667, 0.6667, 0.1683], ["Si", 0.8333, 0.0, 0.1683], ["Si", 0.6667, 0.1667, 0.1683], ["Si", 0.8333, 0.5, 0.1683], ["Si", 0.0, 0.8333, 0.1683], ["Si", 0.0, 0.3333, 0.1683], ["C", 1.0, 0.5, 0.1822], ["C", 0.1667, 0.8333, 0.1822], ["C", 0.0, 0.0, 0.1822], ["C", 0.1667, 0.3333, 0.1822], ["C", 0.3333, 0.6667, 0.1822], ["C", 0.3333, 0.1667, 0.1822], ["C", 0.5, 0.5, 0.1822], ["C", 0.6667, 0.8333, 0.1822], ["C", 0.5, 1.0, 0.1822], ["C", 0.6667, 0.3333, 0.1822], ["C", 0.8333, 0.6667, 0.1822], ["C", 0.8333, 0.1667, 0.1822], ["Si", 1.0, 0.5, 0.2244], ["Si", 0.1667, 0.8333, 0.2244], ["Si", 0.0, 0.0, 0.2244], ["Si", 0.1667, 0.3333, 0.2244], ["Si", 0.3333, 0.6667, 0.2244], ["Si", 0.3333, 0.1667, 0.2244], ["Si", 0.5, 0.5, 0.2244], ["Si", 0.6667, 0.8333, 0.2244], ["Si", 0.5, 1.0, 0.2244], ["Si", 0.6667, 0.3333, 0.2244], ["Si", 0.8333, 0.6667, 0.2244], ["Si", 0.8333, 0.1667, 0.2244], ["C", 0.1667, 0.6667, 0.2385], ["C", 0.3333, 0.0, 0.2385], ["C", 0.1667, 0.1667, 0.2385], ["C", 0.3333, 0.5, 0.2385], ["C", 0.5, 0.8333, 0.2385], ["C", 0.5, 0.3333, 0.2385], ["C", 0.6667, 0.6667, 0.2385], ["C", 0.8333, 0.0, 0.2385], ["C", 0.6667, 0.1667, 0.2385], ["C", 0.8333, 0.5, 0.2385], ["C", 0.0, 0.8333, 0.2385], ["C", 0.0, 0.3333, 0.2385], ["H", 0.1667, 0.6667, 0.2623], ["H", 0.3333, 0.0, 0.2623], ["H", 0.1667, 0.1667, 0.2623], ["H", 0.3333, 0.5, 0.2623], ["H", 0.5, 0.8333, 0.2623], ["H", 0.5, 0.3333, 0.2623], ["H", 0.6667, 0.6667, 0.2623], ["H", 0.8333, 0.0, 0.2623], ["H", 0.6667, 0.1667, 0.2623], ["H", 0.8333, 0.5, 0.2623], ["H", 0.0, 0.8333, 0.2623], ["H", 0.0, 0.3333, 0.2623], ["O", 0.1151, 0.4145, 0.8238], ["O", 0.0096, 0.0113, 0.9628], ["O", 0.6657, 0.5188, 0.7505], ["O", 0.982, 0.5082, 0.6482], ["Ga", 0.5059, 0.1596, 0.9349], ["O", 0.6279, 0.631, 0.9163], ["Ga", 0.0037, 0.6847, 0.6734], ["Ga", 0.8285, 0.993, 0.7794], ["O", 0.3668, 0.5763, 0.851], ["O", 0.8364, 0.9283, 0.905], ["O", 0.6399, 0.3123, 0.8632], ["O", 0.8279, 0.1787, 0.6475], ["O", 0.1964, 0.0448, 0.7536], ["O", 0.8193, 0.5758, 0.9019], ["Ga", 0.8467, 0.7597, 0.9123], ["O", 0.1704, 0.1224, 0.9068], ["Ga", 0.6659, 0.0173, 0.6728], ["Ga", 0.6666, 0.8443, 0.7246], ["O", 0.0181, 0.3743, 0.6997], ["O", 0.9974, 0.9997, 0.6468], ["O", 0.506, 0.0448, 0.8184], ["O", 0.5039, 0.7145, 0.7465], ["O", 0.5553, 0.2263, 0.7525], ["Ga", 0.3727, 0.5185, 0.7435], ["Ga", 0.3157, 0.1813, 0.725], ["O", 0.9327, 0.1988, 0.914], ["O", 0.2307, 0.4335, 0.9019], ["Ga", 0.646, 0.4912, 0.9447], ["Ga", 0.6308, 0.4616, 0.8863], ["Ga", 0.3898, 0.734, 0.8759], ["O", 0.1866, 0.1804, 0.6967], ["O", 0.7902, 0.9777, 0.6965], ["O", 0.1454, 0.689, 0.701], ["Ga", 0.7056, 0.1901, 0.7638], ["O", 0.5095, 0.5166, 0.6476], ["O", 0.8148, 0.6573, 0.9609], ["Ga", 0.1891, 0.0912, 0.7952], ["O", 0.569, 0.8348, 0.8556], ["O", 0.6753, 0.8519, 0.6466], ["Ga", 0.4948, 0.2104, 0.8336], ["Ga", 0.011, 0.6356, 0.8816], ["O", 0.825, 0.1581, 0.9659], ["O", 0.534, 0.3421, 0.6968], ["O", 0.3366, 0.0354, 0.6972], ["O", 0.1826, 0.8285, 0.9629], ["O", 0.4594, 0.7881, 0.9145], ["O", 0.3351, 0.5098, 0.7016], ["O", 0.1619, 0.3222, 0.9617], ["Ga", 0.1664, 0.8599, 0.7622], ["O", 0.8178, 0.8591, 0.7514], ["O", 0.6597, 0.8394, 0.9621], ["O", 0.6564, 0.1426, 0.9102], ["O", 0.3535, 0.9893, 0.9159], ["Ga", 0.2592, 0.5562, 0.8012], ["O", 0.6552, 0.6848, 0.6923], ["Ga", 0.304, 0.8973, 0.8294], ["O", 0.9504, 0.4224, 0.888], ["Ga", 0.9996, 0.1008, 0.8913], ["Ga", 0.855, 0.3414, 0.6739], ["O", 0.3411, 0.1712, 0.9632], ["O", 0.6667, 0.884, 0.8038], ["O", 0.1785, 0.9097, 0.8021], ["Ga", 0.1997, 0.4051, 0.8624], ["O", 0.3341, 0.1552, 0.6474], ["O", 0.8383, 0.3693, 0.7451], ["O", 0.1518, 0.6471, 0.9117], ["Ga", 0.9698, 0.218, 0.8227], ["O", 0.2542, 0.7753, 0.861], ["Zr", 0.0693, 0.4285, 0.9258], ["O", 0.3716, 0.3455, 0.7493], ["O", 0.6771, 0.1887, 0.6915], ["O", 0.4967, 0.5112, 0.9646], ["O", 0.3454, 0.759, 0.8017], ["O", 0.0771, 0.203, 0.8562], ["O", 0.9948, 0.8461, 0.6906], ["O", 0.322, 0.8509, 0.7462], ["O", 0.6601, 0.3456, 0.6464], ["O", 0.8258, 0.6669, 0.6474], ["O", 0.5137, 0.023, 0.6474], ["Ga", 0.5181, 0.3599, 0.7769], ["O", 0.5291, 0.338, 0.917], ["Ga", 0.8171, 0.6894, 0.7647], ["Zr", 0.7357, 0.0307, 0.9323], ["O", 0.1954, 0.5144, 0.7586], ["Ga", 0.3332, 0.8546, 0.7044], ["Ga", 0.1719, 0.3438, 0.6864], ["O", 0.6408, 0.9948, 0.7519], ["Ga", 0.2222, 0.9892, 0.8897], ["O", 0.9933, 0.6886, 0.7551], ["Ga", 0.1767, 0.1629, 0.9467], ["Ga", 0.6566, 0.5128, 0.6723], ["Ga", 0.5063, 0.1798, 0.6717], ["Ga", 0.1584, 0.0156, 0.672], ["O", 0.3707, 0.237, 0.8057], ["O", 0.6529, 0.3306, 0.9636], ["O", 0.0349, 0.8277, 0.8916], ["Ga", 0.4685, 0.8435, 0.7691], ["O", 0.1556, 0.8388, 0.6478], ["O", 0.3465, 0.6673, 0.6475], ["Zr", 0.0416, 0.5226, 0.7328], ["O", 0.429, 0.5472, 0.7941], ["O", 0.4988, 0.8453, 0.6939], ["O", 0.0042, 0.4834, 0.9635], ["Ga", 0.6841, 0.3859, 0.7257], ["Ga", 0.641, 0.9992, 0.8329], ["Ga", 0.2952, 0.8037, 0.9347], ["O", 0.6461, 0.3702, 0.807], ["O", 0.3392, 0.6649, 0.9623], ["Ga", 0.774, 0.2654, 0.8798], ["O", 0.7589, 0.6805, 0.8038], ["O", 0.164, 0.3374, 0.6467], ["Ga", 0.773, 0.54, 0.8279], ["O", 0.8368, 0.1731, 0.789], ["O", 0.3168, 0.0604, 0.8533], ["O", 0.8313, 0.5055, 0.6942], ["O", 0.9482, 0.6001, 0.8422], ["O", 0.6288, 0.5563, 0.8522], ["Ga", 0.8354, 0.8551, 0.6734], ["Zr", 0.5704, 0.6752, 0.8261], ["Ga", 0.5056, 0.6732, 0.9404], ["O", 0.0131, 0.0869, 0.7993], ["O", 0.5187, 0.0157, 0.9617], ["O", 0.8012, 0.1567, 0.8489], ["Ga", 0.4716, 0.6569, 0.6744]]}, "structure_after_r2scan": {"lattice_angstrom": [[9.228, 5.328, 0.0], [-9.228, 5.328, 0.0], [0.0, 0.0, 44.872]], "sites_fractional": [["Si", 0.9985, 0.5018, 0.6112], ["Si", 0.1656, 0.8338, 0.6111], ["Si", 0.9987, 0.0009, 0.6102], ["Si", 0.1667, 0.3344, 0.6113], ["Si", 0.3353, 0.6661, 0.6121], ["Si", 0.3322, 0.1655, 0.6108], ["Si", 0.4984, 0.5018, 0.6109], ["Si", 0.6675, 0.8374, 0.6101], ["Si", 0.5008, 0.0027, 0.6108], ["Si", 0.6655, 0.3357, 0.6095], ["Si", 0.8308, 0.6664, 0.6101], ["Si", 0.8335, 0.1699, 0.6107], ["C", 0.1674, 0.6674, 0.5981], ["C", 0.3328, 0.9995, 0.597], ["C", 0.1664, 0.1668, 0.5971], ["C", 0.333, 0.5003, 0.5968], ["C", 0.4998, 0.8354, 0.5973], ["C", 0.4978, 0.3342, 0.597], ["C", 0.6658, 0.6686, 0.5969], ["C", 0.8339, 0.0034, 0.5967], ["C", 0.6666, 0.1689, 0.5965], ["C", 0.8326, 0.5016, 0.5964], ["C", 0.9985, 0.8331, 0.5968], ["C", 0.9999, 0.3358, 0.5974], ["Si", 0.1669, 0.6666, 0.5553], ["Si", 0.3332, 0.9995, 0.5548], ["Si", 0.1668, 0.1667, 0.5548], ["Si", 0.3333, 0.5, 0.5549], ["Si", 0.4997, 0.8336, 0.5549], ["Si", 0.499, 0.3333, 0.5547], ["Si", 0.6664, 0.667, 0.5546], ["Si", 0.8335, 0.0008, 0.5546], ["Si", 0.6667, 0.1669, 0.5545], ["Si", 0.8333, 0.5003, 0.5544], ["Si", 0.9996, 0.833, 0.5547], ["Si", 0.9999, 0.3339, 0.555], ["C", 0.1667, 0.5, 0.5407], ["C", 0.3333, 0.8333, 0.5407], ["C", 0.1667, 1.0, 0.5407], ["C", 0.3333, 0.3333, 0.5407], ["C", 0.5, 0.6667, 0.5407], ["C", 0.5, 0.1667, 0.5407], ["C", 0.6667, 0.5, 0.5407], ["C", 0.8333, 0.8333, 0.5407], ["C", 0.6667, 1.0, 0.5407], ["C", 0.8333, 0.3333, 0.5407], ["C", 0.0, 0.6667, 0.5407], ["C", 0.0, 0.1667, 0.5407], ["Si", 0.1667, 0.5, 0.4985], ["Si", 0.3333, 0.8333, 0.4985], ["Si", 0.1667, 1.0, 0.4985], ["Si", 0.3333, 0.3333, 0.4985], ["Si", 0.5, 0.6667, 0.4985], ["Si", 0.5, 0.1667, 0.4985], ["Si", 0.6667, 0.5, 0.4985], ["Si", 0.8333, 0.8333, 0.4985], ["Si", 0.6667, 1.0, 0.4985], ["Si", 0.8333, 0.3333, 0.4985], ["Si", 0.0, 0.6667, 0.4985], ["Si", 0.0, 0.1667, 0.4985], ["C", 0.1667, 0.6667, 0.4844], ["C", 0.3333, 0.0, 0.4844], ["C", 0.1667, 0.1667, 0.4844], ["C", 0.3333, 0.5, 0.4844], ["C", 0.5, 0.8333, 0.4844], ["C", 0.5, 0.3333, 0.4844], ["C", 0.6667, 0.6667, 0.4844], ["C", 0.8333, 0.0, 0.4844], ["C", 0.6667, 0.1667, 0.4844], ["C", 0.8333, 0.5, 0.4844], ["C", 0.0, 0.8333, 0.4844], ["C", 0.0, 0.3333, 0.4844], ["Si", 0.1667, 0.6667, 0.4424], ["Si", 0.3333, 0.0, 0.4424], ["Si", 0.1667, 0.1667, 0.4424], ["Si", 0.3333, 0.5, 0.4424], ["Si", 0.5, 0.8333, 0.4424], ["Si", 0.5, 0.3333, 0.4424], ["Si", 0.6667, 0.6667, 0.4424], ["Si", 0.8333, 0.0, 0.4424], ["Si", 0.6667, 0.1667, 0.4424], ["Si", 0.8333, 0.5, 0.4424], ["Si", 0.0, 0.8333, 0.4424], ["Si", 0.0, 0.3333, 0.4424], ["C", 1.0, 0.5, 0.4285], ["C", 0.1667, 0.8333, 0.4285], ["C", 0.0, 0.0, 0.4285], ["C", 0.1667, 0.3333, 0.4285], ["C", 0.3333, 0.6667, 0.4285], ["C", 0.3333, 0.1667, 0.4285], ["C", 0.5, 0.5, 0.4285], ["C", 0.6667, 0.8333, 0.4285], ["C", 0.5, 1.0, 0.4285], ["C", 0.6667, 0.3333, 0.4285], ["C", 0.8333, 0.6667, 0.4285], ["C", 0.8333, 0.1667, 0.4285], ["Si", 1.0, 0.5, 0.3863], ["Si", 0.1667, 0.8333, 0.3863], ["Si", 0.0, 0.0, 0.3863], ["Si", 0.1667, 0.3333, 0.3863], ["Si", 0.3333, 0.6667, 0.3863], ["Si", 0.3333, 0.1667, 0.3863], ["Si", 0.5, 0.5, 0.3863], ["Si", 0.6667, 0.8333, 0.3863], ["Si", 0.5, 1.0, 0.3863], ["Si", 0.6667, 0.3333, 0.3863], ["Si", 0.8333, 0.6667, 0.3863], ["Si", 0.8333, 0.1667, 0.3863], ["C", 0.1667, 0.6667, 0.3722], ["C", 0.3333, 0.0, 0.3722], ["C", 0.1667, 0.1667, 0.3722], ["C", 0.3333, 0.5, 0.3722], ["C", 0.5, 0.8333, 0.3722], ["C", 0.5, 0.3333, 0.3722], ["C", 0.6667, 0.6667, 0.3722], ["C", 0.8333, 0.0, 0.3722], ["C", 0.6667, 0.1667, 0.3722], ["C", 0.8333, 0.5, 0.3722], ["C", 0.0, 0.8333, 0.3722], ["C", 0.0, 0.3333, 0.3722], ["H", 0.1667, 0.6667, 0.3484], ["H", 0.3333, 0.0, 0.3484], ["H", 0.1667, 0.1667, 0.3484], ["H", 0.3333, 0.5, 0.3484], ["H", 0.5, 0.8333, 0.3484], ["H", 0.5, 0.3333, 0.3484], ["H", 0.6667, 0.6667, 0.3484], ["H", 0.8333, 0.0, 0.3484], ["H", 0.6667, 0.1667, 0.3484], ["H", 0.8333, 0.5, 0.3484], ["H", 0.0, 0.8333, 0.3484], ["H", 0.0, 0.3333, 0.3484], ["Si", 0.0003, 0.4957, 0.9994], ["Si", 0.1692, 0.8298, 0.9986], ["Si", 0.0004, 0.9981, 0.9994], ["Si", 0.1645, 0.3298, 0.9994], ["Si", 0.3316, 0.6645, 0.0001], ["Si", 0.336, 0.1648, 0.0006], ["Si", 0.4968, 0.499, 0.0018], ["Si", 0.6655, 0.8322, 0.0001], ["Si", 0.5033, 0.0014, 0.9992], ["Si", 0.6664, 0.3311, 0.0005], ["Si", 0.8326, 0.6654, 0.9976], ["Si", 0.8329, 0.1648, 0.0019], ["C", 0.166, 0.6635, 0.0139], ["C", 0.3352, 0.9984, 0.0136], ["C", 0.1679, 0.1653, 0.0136], ["C", 0.3299, 0.4975, 0.014], ["C", 0.4994, 0.8326, 0.0135], ["C", 0.5003, 0.3331, 0.0144], ["C", 0.6671, 0.6663, 0.0136], ["C", 0.833, 0.9967, 0.014], ["C", 0.6668, 0.1663, 0.0146], ["C", 0.8339, 0.4998, 0.0127], ["C", 0.0002, 0.8306, 0.0122], ["C", 0.0005, 0.3307, 0.0144], ["Si", 0.1665, 0.666, 0.0558], ["Si", 0.3338, 0.9995, 0.0557], ["Si", 0.1668, 0.1665, 0.0559], ["Si", 0.332, 0.4993, 0.0561], ["Si", 0.4997, 0.8334, 0.0558], ["Si", 0.4999, 0.3331, 0.0563], ["Si", 0.6673, 0.667, 0.0559], ["Si", 0.8332, 0.9988, 0.0561], ["Si", 0.6663, 0.1666, 0.0563], ["Si", 0.8336, 0.5004, 0.0554], ["Si", 0.9997, 0.8323, 0.0551], ["Si", 0.0005, 0.3331, 0.0562], ["C", 0.1667, 0.5, 0.07], ["C", 0.3333, 0.8333, 0.07], ["C", 0.1667, 1.0, 0.07], ["C", 0.3333, 0.3333, 0.07], ["C", 0.5, 0.6667, 0.07], ["C", 0.5, 0.1667, 0.07], ["C", 0.6667, 0.5, 0.07], ["C", 0.8333, 0.8333, 0.07], ["C", 0.6667, 1.0, 0.07], ["C", 0.8333, 0.3333, 0.07], ["C", 0.0, 0.6667, 0.07], ["C", 0.0, 0.1667, 0.07], ["Si", 0.1667, 0.5, 0.1122], ["Si", 0.3333, 0.8333, 0.1122], ["Si", 0.1667, 1.0, 0.1122], ["Si", 0.3333, 0.3333, 0.1122], ["Si", 0.5, 0.6667, 0.1122], ["Si", 0.5, 0.1667, 0.1122], ["Si", 0.6667, 0.5, 0.1122], ["Si", 0.8333, 0.8333, 0.1122], ["Si", 0.6667, 1.0, 0.1122], ["Si", 0.8333, 0.3333, 0.1122], ["Si", 0.0, 0.6667, 0.1122], ["Si", 0.0, 0.1667, 0.1122], ["C", 0.1667, 0.6667, 0.1263], ["C", 0.3333, 0.0, 0.1263], ["C", 0.1667, 0.1667, 0.1263], ["C", 0.3333, 0.5, 0.1263], ["C", 0.5, 0.8333, 0.1263], ["C", 0.5, 0.3333, 0.1263], ["C", 0.6667, 0.6667, 0.1263], ["C", 0.8333, 0.0, 0.1263], ["C", 0.6667, 0.1667, 0.1263], ["C", 0.8333, 0.5, 0.1263], ["C", 0.0, 0.8333, 0.1263], ["C", 0.0, 0.3333, 0.1263], ["Si", 0.1667, 0.6667, 0.1683], ["Si", 0.3333, 0.0, 0.1683], ["Si", 0.1667, 0.1667, 0.1683], ["Si", 0.3333, 0.5, 0.1683], ["Si", 0.5, 0.8333, 0.1683], ["Si", 0.5, 0.3333, 0.1683], ["Si", 0.6667, 0.6667, 0.1683], ["Si", 0.8333, 0.0, 0.1683], ["Si", 0.6667, 0.1667, 0.1683], ["Si", 0.8333, 0.5, 0.1683], ["Si", 0.0, 0.8333, 0.1683], ["Si", 0.0, 0.3333, 0.1683], ["C", 1.0, 0.5, 0.1822], ["C", 0.1667, 0.8333, 0.1822], ["C", 0.0, 0.0, 0.1822], ["C", 0.1667, 0.3333, 0.1822], ["C", 0.3333, 0.6667, 0.1822], ["C", 0.3333, 0.1667, 0.1822], ["C", 0.5, 0.5, 0.1822], ["C", 0.6667, 0.8333, 0.1822], ["C", 0.5, 1.0, 0.1822], ["C", 0.6667, 0.3333, 0.1822], ["C", 0.8333, 0.6667, 0.1822], ["C", 0.8333, 0.1667, 0.1822], ["Si", 1.0, 0.5, 0.2244], ["Si", 0.1667, 0.8333, 0.2244], ["Si", 0.0, 0.0, 0.2244], ["Si", 0.1667, 0.3333, 0.2244], ["Si", 0.3333, 0.6667, 0.2244], ["Si", 0.3333, 0.1667, 0.2244], ["Si", 0.5, 0.5, 0.2244], ["Si", 0.6667, 0.8333, 0.2244], ["Si", 0.5, 1.0, 0.2244], ["Si", 0.6667, 0.3333, 0.2244], ["Si", 0.8333, 0.6667, 0.2244], ["Si", 0.8333, 0.1667, 0.2244], ["C", 0.1667, 0.6667, 0.2385], ["C", 0.3333, 0.0, 0.2385], ["C", 0.1667, 0.1667, 0.2385], ["C", 0.3333, 0.5, 0.2385], ["C", 0.5, 0.8333, 0.2385], ["C", 0.5, 0.3333, 0.2385], ["C", 0.6667, 0.6667, 0.2385], ["C", 0.8333, 0.0, 0.2385], ["C", 0.6667, 0.1667, 0.2385], ["C", 0.8333, 0.5, 0.2385], ["C", 0.0, 0.8333, 0.2385], ["C", 0.0, 0.3333, 0.2385], ["H", 0.1667, 0.6667, 0.2623], ["H", 0.3333, 0.0, 0.2623], ["H", 0.1667, 0.1667, 0.2623], ["H", 0.3333, 0.5, 0.2623], ["H", 0.5, 0.8333, 0.2623], ["H", 0.5, 0.3333, 0.2623], ["H", 0.6667, 0.6667, 0.2623], ["H", 0.8333, 0.0, 0.2623], ["H", 0.6667, 0.1667, 0.2623], ["H", 0.8333, 0.5, 0.2623], ["H", 0.0, 0.8333, 0.2623], ["H", 0.0, 0.3333, 0.2623], ["O", 0.1083, 0.396, 0.8237], ["O", 0.0077, 0.0084, 0.963], ["O", 0.6636, 0.4925, 0.7501], ["O", 0.9832, 0.5046, 0.648], ["Ga", 0.5029, 0.1484, 0.9352], ["O", 0.6244, 0.6213, 0.917], ["Ga", 0.0032, 0.677, 0.6732], ["Ga", 0.8302, 0.9692, 0.7808], ["O", 0.363, 0.5531, 0.8502], ["O", 0.8343, 0.9149, 0.9068], ["O", 0.6365, 0.2926, 0.8635], ["O", 0.8266, 0.1725, 0.6477], ["O", 0.1857, 0.0225, 0.7547], ["O", 0.813, 0.5609, 0.9027], ["Ga", 0.8429, 0.7454, 0.9155], ["O", 0.1688, 0.1119, 0.9074], ["Ga", 0.6646, 0.0089, 0.673], ["Ga", 0.6661, 0.8303, 0.7249], ["O", 0.0175, 0.3626, 0.6988], ["O", 0.9953, 0.9943, 0.647], ["O", 0.5025, 0.0213, 0.8207], ["O", 0.5013, 0.6962, 0.7461], ["O", 0.5584, 0.2037, 0.7521], ["Ga", 0.3719, 0.4986, 0.7446], ["Ga", 0.2976, 0.1564, 0.7256], ["O", 0.9326, 0.1875, 0.9141], ["O", 0.2284, 0.4307, 0.9017], ["Ga", 0.639, 0.4809, 0.9447], ["Ga", 0.6288, 0.4438, 0.886], ["Ga", 0.3869, 0.7099, 0.8763], ["O", 0.1773, 0.1654, 0.697], ["O", 0.7883, 0.9687, 0.6973], ["O", 0.1442, 0.6807, 0.7007], ["Ga", 0.7108, 0.1701, 0.7628], ["O", 0.5073, 0.5112, 0.6479], ["O", 0.8126, 0.6536, 0.9605], ["Ga", 0.1872, 0.0686, 0.7966], ["O", 0.5652, 0.8083, 0.856], ["O", 0.6764, 0.8495, 0.6469], ["Ga", 0.4935, 0.1888, 0.834], ["Ga", 0.0019, 0.619, 0.883], ["O", 0.8257, 0.1556, 0.9659], ["O", 0.5377, 0.3366, 0.6961], ["O", 0.3339, 0.0276, 0.6977], ["O", 0.18, 0.8237, 0.9631], ["O", 0.4532, 0.7733, 0.9144], ["O", 0.334, 0.4956, 0.7023], ["O", 0.1609, 0.3183, 0.9618], ["Ga", 0.1601, 0.8388, 0.7626], ["O", 0.8137, 0.8377, 0.7517], ["O", 0.6572, 0.833, 0.9626], ["O", 0.6553, 0.131, 0.9109], ["O", 0.3506, 0.9767, 0.9162], ["Ga", 0.2513, 0.5352, 0.8004], ["O", 0.6535, 0.6768, 0.6925], ["Ga", 0.301, 0.8768, 0.8306], ["O", 0.9446, 0.4076, 0.8886], ["Ga", 0.995, 0.0839, 0.8922], ["Ga", 0.8566, 0.3355, 0.6729], ["O", 0.339, 0.1658, 0.9634], ["O", 0.6717, 0.8643, 0.8054], ["O", 0.1765, 0.8872, 0.8027], ["Ga", 0.1941, 0.3889, 0.8626], ["O", 0.3328, 0.151, 0.6477], ["O", 0.8401, 0.3506, 0.7451], ["O", 0.1417, 0.6339, 0.913], ["Ga", 0.9668, 0.1985, 0.823], ["O", 0.2525, 0.7516, 0.8612], ["Zr", 0.0645, 0.4165, 0.9268], ["O", 0.3694, 0.3226, 0.7492], ["O", 0.6773, 0.1837, 0.692], ["O", 0.4936, 0.5047, 0.965], ["O", 0.3455, 0.7389, 0.8014], ["O", 0.073, 0.1878, 0.8571], ["O", 0.9923, 0.8376, 0.6906], ["O", 0.3182, 0.8371, 0.746], ["O", 0.6615, 0.3415, 0.6465], ["O", 0.8236, 0.6604, 0.6479], ["O", 0.5129, 0.0186, 0.6479], ["Ga", 0.519, 0.3323, 0.7761], ["O", 0.5237, 0.3251, 0.9169], ["Ga", 0.8103, 0.6654, 0.764], ["Zr", 0.7361, 0.0218, 0.9336], ["O", 0.1903, 0.497, 0.7581], ["Ga", 0.3306, 0.8455, 0.7041], ["Ga", 0.1712, 0.3329, 0.6861], ["O", 0.637, 0.9728, 0.7525], ["Ga", 0.2169, 0.9757, 0.8908], ["O", 0.9887, 0.6679, 0.7554], ["Ga", 0.1757, 0.1581, 0.9471], ["Ga", 0.6544, 0.5053, 0.672], ["Ga", 0.5048, 0.1745, 0.6712], ["Ga", 0.1555, 0.0061, 0.6711], ["O", 0.3712, 0.2132, 0.8053], ["O", 0.6514, 0.3263, 0.9638], ["O", 0.0303, 0.8137, 0.8932], ["Ga", 0.4605, 0.8222, 0.7679], ["O", 0.1554, 0.8353, 0.648], ["O", 0.3454, 0.6626, 0.648], ["Zr", 0.0387, 0.5082, 0.7317], ["O", 0.419, 0.5231, 0.7927], ["O", 0.4964, 0.837, 0.6942], ["O", 0.003, 0.478, 0.9637], ["Ga", 0.6834, 0.3612, 0.7243], ["Ga", 0.6384, 0.9745, 0.834], ["Ga", 0.288, 0.7901, 0.9354], ["O", 0.6452, 0.3466, 0.8071], ["O", 0.3376, 0.6618, 0.9629], ["Ga", 0.7724, 0.2475, 0.8799], ["O", 0.7507, 0.6548, 0.8029], ["O", 0.1649, 0.3317, 0.6467], ["Ga", 0.7677, 0.5186, 0.8276], ["O", 0.8387, 0.151, 0.7885], ["O", 0.3102, 0.0408, 0.8538], ["O", 0.8383, 0.4954, 0.695], ["O", 0.9413, 0.5866, 0.8434], ["O", 0.6212, 0.533, 0.8516], ["Ga", 0.8338, 0.8486, 0.6732], ["Zr", 0.5627, 0.651, 0.8253], ["Ga", 0.5027, 0.6653, 0.941], ["O", 0.0114, 0.0626, 0.8015], ["O", 0.5187, 0.0114, 0.9623], ["O", 0.7979, 0.1363, 0.8492], ["Ga", 0.466, 0.6451, 0.6748]]}, "definitions": "The barrier for holes is the channel's valence edge less the insulator's, and that for electrons is the insulator's conduction edge less the channel's. By our own rule, the glass's valence edge passes over one filled level for every 20 anions, which in oxides usually puts it 0.2 to 0.7 eV under the highest, and with nitrogen can put it further. Its conduction edge passes over up to as many empty levels that are spread over fewer than ten atoms.", "run_times": ["r²SCAN and HSE06 on the channel's crystal (8 atoms): 8 s on 16 vCPUs (Intel Xeon).", "melt, quench and vibrations of the glass with PET-MAD, 6 runs (120 atoms): 2,066 to 2,532 s each on 4 vCPUs (AMD EPYC).", "r²SCAN relaxation of the glass in the DFT code, 6 runs (120 atoms): 149 to 357 s each on 16 vCPUs (AMD EPYC, Intel Xeon).", "levels of the glass in the DFT code, once with HSE06 and twice with dielectric-dependent PBE0, 6 runs (120 atoms): 392 to 522 s each on 16 vCPUs (AMD EPYC).", "melt and quench of the insulator on the channel with PET-MAD, 10 runs (292 atoms): 1,098 to 2,072 s each on 16 vCPUs (AMD EPYC).", "r²SCAN relaxation of the stack in the DFT code, 10 runs (388 atoms): 188 to 617 s each on 16 vCPUs (AMD EPYC, Intel Xeon)."]}